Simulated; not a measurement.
{"formula": "Na4CoO4", "space_group": "P-1", "property": "electric field gradients and quadrupole couplings", "method": {"name": "r²SCAN+U (U = 2.3 eV on Co)", "program": "dft", "known_error": "In our tests on 74 crystals, none a known magnet or with a U, 83 quadrupole couplings lay typically 10% from the measured ones, but small ones can be far off, and in four salts with nearly degenerate d orbitals Fe's Mössbauer splittings were mostly 1.6 to 3 times too large."}, "notes": ["The gradients are for atoms at rest. Vzz is the tensor's principal value of largest size. A coupling is the size of eQVzz/h, for the isotope's tabulated quadrupole moment Q (Stone, IAEA, INDC(NDS)-0833, 2021). A site's number counts its element's sites in the structure's order.", "The gradients are those of the magnetic state, whose order, uneven filling of the orbitals or slight distortion can give a site a gradient or an asymmetry that the structure's symmetry forbids. Where it makes a site's atoms differ, the largest is given. An NQR line leaves out the hyperfine field of that order, which would split it.", "The remaining notes are on the crystal's structure and ground state.", "In our tests on oxides, the gap in r²SCAN with a U missed measured ones by 0.5 eV on average, and was about as often too wide as too narrow.", "r²SCAN+U can choose the wrong magnetic order, or give one to a crystal that really has none."], "structure": {"cell": {"a": 5.656, "b": 5.673, "c": 8.595, "alpha": 71.4, "beta": 80.84, "gamma": 68.28}, "sites": [["Na", "2i", 0.2318, 0.4789, 0.0698], ["Na", "2i", 0.2488, 0.2382, 0.4863], ["Na", "2i", 0.244, 0.6002, 0.6802], ["Na", "2i", 0.2582, 0.0516, 0.8971], ["Co", "2i", 0.2199, 0.843, 0.2543], ["O", "2i", 0.0223, 0.1664, 0.1386], ["O", "2i", 0.0265, 0.6337, 0.3041], ["O", "2i", 0.3539, 0.8458, 0.4279], ["O", "2i", 0.4757, 0.7061, 0.1174]], "relaxed_in": "r²SCAN+U (U = 2.3 eV on Co)", "starting_structure": "a calculated one from the Open Quantum Materials Database"}, "values": {"sites": {"Na1": {"Vzz_1e21_V_per_m2": 1.53, "asymmetry": 0.12, "Vzz_axis": "towards a neighbouring O", "isotope": "23Na", "quadrupole_coupling_size_MHz": 3.85, "highest_NQR_line_MHz": 1.93}, "Na2": {"Vzz_1e21_V_per_m2": -1.39, "asymmetry": 0.7, "Vzz_axis": "at 32° to its shortest bond (to O)", "isotope": "23Na", "quadrupole_coupling_size_MHz": 3.49, "highest_NQR_line_MHz": 1.88}, "Na3": {"Vzz_1e21_V_per_m2": -1.14, "asymmetry": 0.44, "Vzz_axis": "towards a neighbouring O", "isotope": "23Na", "quadrupole_coupling_size_MHz": 2.88, "highest_NQR_line_MHz": 1.49}, "Na4": {"Vzz_1e21_V_per_m2": 1.73, "asymmetry": 0.42, "Vzz_axis": "at 86° to its shortest bond (to O)", "isotope": "23Na", "quadrupole_coupling_size_MHz": 4.35, "highest_NQR_line_MHz": 2.24}, "Co": {"Vzz_1e21_V_per_m2": -3.06, "asymmetry": 0.42, "isotope": "59Co", "quadrupole_coupling_size_MHz": 31.1, "highest_NQR_line_MHz": 6.54}, "O1": {"Vzz_1e21_V_per_m2": 3.97, "asymmetry": 0.29, "isotope": "17O", "quadrupole_coupling_size_MHz": 2.46, "highest_NQR_line_MHz": 0.725}, "O2": {"Vzz_1e21_V_per_m2": 4.23, "asymmetry": 0.18, "isotope": "17O", "quadrupole_coupling_size_MHz": 2.62, "highest_NQR_line_MHz": 0.781}, "O3": {"Vzz_1e21_V_per_m2": 3.08, "asymmetry": 0.26, "isotope": "17O", "quadrupole_coupling_size_MHz": 1.9, "highest_NQR_line_MHz": 0.564}, "O4": {"Vzz_1e21_V_per_m2": 4.34, "asymmetry": 0.28, "isotope": "17O", "quadrupole_coupling_size_MHz": 2.68, "highest_NQR_line_MHz": 0.794}}}, "ground_state": {"method": "r²SCAN+U", "program": "dft", "energy_above_hull_meV_per_atom": 0, "magnetic_order": "antiferromagnetic"}, "run_times": {"this_property": ["r²SCAN+U single point with electric field gradients (36 atoms, 84 k-points, spin-polarised): 76 s on 16 vCPUs (AMD EPYC)."]}}